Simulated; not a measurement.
{"formula": "Zr6CoIn2", "space_group": "P-62m", "property": "magnetic moments under pressure", "method": {"name": "r²SCAN, from cells of slightly less and more volume with the shape and atoms relaxed, at 0 K", "program": "dft", "known_error": "In our tests of r²SCAN on three strongly magnetic metals, the net moment's fall with pressure was within 12% of the measured one in two of them, but three times too small in YFe₂, and in 29 crystals whose d ln m/d ln V was 1 or more, another meta-GGA found no magnetic order in half, and typically differed by a factor of two in the rest."}, "notes": ["The remaining notes are on the crystal's structure and ground state.", "r²SCAN puts the magnetic metals Cr, Fe and Co too low in energy beside many of their compounds, so one that has been made can seem unstable, most of all where that element is among its competing phases."], "caution": "The crystal's structure or ground state is in some doubt; see the notes after the results.", "structure": {"cell": {"a": 8.125, "c": 3.394}, "sites": [["Zr", "3f", 0.3899, 0, 0], ["Zr", "3g", 0.7607, 0, 0.5], ["Co", "1a", 0, 0, 0], ["In", "2d", "1/3", "2/3", 0.5]], "relaxed_in": "r²SCAN", "starting_structure": "a calculated one from the Materials Cloud three-dimensional crystals database, as copied in the data set Massive Atomic Diversity"}, "values": {"log_moment_slope_with_log_volume": 0.75, "hydrostatic_bulk_modulus_GPa": 105}, "ground_state": {"method": "r²SCAN", "program": "dft", "energy_above_hull_meV_per_atom": 23, "magnetic_order": "ferromagnetic", "kind_of_order_is_decided_in_this_method": false}, "notes_on_the_results": {"notes": ["With 2% less and more volume (steps of 0.02 in ln V), and the shape and atoms relaxed, in the same magnetic order, the pressure changes by +2.18 and −2.02 GPa, which is a bulk modulus of 105 GPa. Each 1% of volume changes a by 0.33% and c by 0.35%.", "The integral of the spin density's size, which is 0.19 μB per atom, changes by −1.76% when squeezed and by +1.24% when stretched, so d ln m/d ln V is 0.75. The net moment changes by −0.022 and +0.011 μB per formula unit.", "The remaining notes are on the crystal's structure and ground state.", "The magnetic order is undecided, since a rougher run with opposed spins, which are slight within the atomic spheres, ended near or below parallel spins and wasn't followed up. DFT often gives a metal weak moments that the real one lacks, so this one's may not be real."]}, "run_times": {"this_property": ["r²SCAN relaxation in a fixed cell, 5 runs (9 atoms, 540 k-points, spin-polarised): from 29 s (1 step) to 59 s (4 steps) on 16 vCPUs (AMD EPYC), summing to 3.6 min."]}}